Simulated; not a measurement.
{"material": "Na(110) on CoO-ended PtCoO₂(01−11) (delafossite structure)", "family": "metal films on ceramics with which they would react", "design": {"metal": "Na(110)", "substrate": "PtCoO2(01-11):CoO"}, "interface": "Na(110) on CoO-ended PtCoO₂(01−11) (delafossite structure)", "metal_structure": "bcc", "model": "A clean film on a clean face, at 0 K. It is strained to a common cell with at least six of its atoms to a layer, and never to a smaller one or a multiple of that, even where the two lattices match, so it usually meets the face at many different sites. The work of adhesion is the work to part them, or twice the metal's surface energy if that is less. The contact angle follows from it by the Young–Dupré equation.", "method": "r²SCAN+rVV10 with PAW at 450 eV, in the DFT code. The learned potential PET-MAD searched for the face's reconstruction and the film's placing, and DFT relaxed the lowest that it found, with the ceramic's lower half held and the film's outer layers rigid. There is no dipole correction. Each material's crystal and surface energy, and an insulator's band edges, were calculated once beforehand, and aren't among this design's timed runs.", "check_against_measurements": {"summary": "This method failed its check. On 45 pairs that would react, changes in the work of adhesion were 1.3 J/m² from those of liquid drops, mostly read at second hand, where 0.45 was allowed and predicting none gives 0.94. Under half of the large changes had the right sign. The drops' works were divided by 0.78, for temperature. A real drop lies on the products of its reaction, while this film lies on the unreacted crystal. The angle was not scored, and the height and any barrier are unchecked.", "properties": {}}, "warnings": ["This face's ending names its highest atoms, or an ionic crystal's highest cation, which needn't make up its whole outer plane.", "To fit the cell, the film is strained by over 7% in one direction, far more than a thick film would hold. The work to part is that strained film's, while the metal's surface energy, which sets the contact angle and caps the work of adhesion, is the unstrained one."], "caution": "Some of these results are doubtful; see the notes after them.", "work_of_adhesion_J_per_m2": 0.53, "work_to_part_J_per_m2": 1.57, "work_to_part_before_sides_relax_J_per_m2": 1.99, "work_to_part_by_PET_MAD_J_per_m2": 1.31, "given_back_as_sides_relax_J_per_m2": {"film": 0.24, "ceramic": 0.18}, "contact_angle_degrees": 0, "metal_surface_energy_J_per_m2": 0.26, "ceramic_surface_energy_mean_of_both_faces_J_per_m2": 2.37, "first_layer_above_highest_ceramic_atom_angstrom": 0.98, "first_layer_to_nearest_ceramic_atom": {"Na–Co": {"least_angstrom": 2.67, "mean_angstrom": 2.87, "film_atoms": 8, "film_atoms_near_the_least": 7, "near_means_within_angstrom": 0.35}, "Na–O": {"least_angstrom": 2.29, "mean_angstrom": 2.69, "film_atoms": 8, "film_atoms_near_the_least": 4, "near_means_within_angstrom": 0.35}, "Na–Pt": {"least_angstrom": 2.81, "mean_angstrom": 3.05, "film_atoms": 8, "film_atoms_near_the_least": 6, "near_means_within_angstrom": 0.35}}, "in_the_top_angstrom_of_a_cell_of_the_bare_face": "2 Co, 3 O and 1 Pt", "area_angstrom2": 100.8, "film_principal_strains": [0.0788, -0.0676], "angle_as_laid_between_film_shortest_in_plane_bond_and_face_shortest_repeat_degrees": 36.9, "k_mesh": [5, 2, 1], "crystals": ["PtCoO₂ is indexed in R-3m, with a = 2.811 Å, c = 17.763 Å, as DFT relaxed it. It started from the Materials Project's entry mp-19210, which PET-MAD relaxed first."], "structure_relaxed_by_PET_MAD": {"cell_angstrom": [[0.439, 5.606, 0.0], [-17.765, 2.803, 0.0], [0.0, 0.0, 30.272]], "elements": ["Co", "Co", "O", "O", "Pt", "Pt", "O", "O", "Co", "Co", "O", "O", "Pt", "Pt", "O", "O", "Co", "Co", "O", "O", "Pt", "Pt", "O", "O", "Co", "Co", "O", "O", "Pt", "Pt", "O", "O", "Co", "Co", "O", "O", "Pt", "Pt", "O", "O", "Co", "Co", "O", "O", "Pt", "Pt", "O", "O", "Co", "Co", "O", "O", "Pt", "Pt", "O", "O", "Co", "Co", "O", "O", "Pt", "Pt", "O", "O", "Co", "Co", "O", "O", "Pt", "Pt", "O", "O", "Co", "Co", "O", "O", "Pt", "Pt", "O", "O", "Co", "Co", "O", "O", "Pt", "Pt", "O", "O", "Na", "Na", "Na", "Na", "Na", "Na", "Na", "Na", "Na", "Na", "Na", "Na", "Na", "Na", "Na", "Na", "Na", "Na", "Na", "Na", "Na", "Na", "Na", "Na", "Na", "Na", "Na", "Na", "Na", "Na", "Na", "Na"], "positions_angstrom": [[-8.337, 6.266, 14.128], [-8.404, 3.48, 14.166], [-3.572, 1.693, 14.201], [-3.352, 4.502, 14.201], [-5.565, 1.828, 13.8], [-5.345, 4.677, 13.799], [-7.564, 1.962, 13.548], [-7.332, 4.827, 13.527], [-2.254, 5.822, 13.391], [-2.508, 3.022, 13.402], [-15.059, 6.806, 13.404], [-15.276, 4.022, 13.408], [-17.058, 6.96, 13.004], [-17.275, 4.189, 13.007], [-1.507, 1.538, 12.735], [-1.288, 4.33, 12.735], [-14.427, 2.538, 12.599], [-14.202, 5.339, 12.571], [-9.087, 6.346, 12.423], [-9.285, 3.545, 12.49], [-11.043, 6.493, 12.128], [-11.253, 3.707, 12.157], [-13.02, 6.657, 11.918], [-13.234, 3.856, 11.919], [-8.326, 2.058, 11.782], [-8.104, 4.861, 11.776], [-2.98, 5.877, 11.642], [-3.2, 3.073, 11.643], [-4.949, 6.029, 11.343], [-5.171, 3.226, 11.355], [-6.935, 6.181, 11.096], [-7.154, 3.377, 11.107], [-2.25, 1.589, 10.969], [-2.031, 4.39, 10.969], [-15.124, 2.596, 10.844], [-14.909, 5.398, 10.824], [-17.095, 2.75, 10.56], [-16.876, 5.553, 10.546], [-0.868, 5.71, 10.286], [-1.09, 2.907, 10.284], [-13.733, 6.717, 10.144], [-13.95, 3.912, 10.145], [-9.052, 2.122, 10.034], [-8.833, 4.919, 10.032], [-11.038, 2.275, 9.75], [-10.818, 5.078, 9.75], [-13.007, 2.43, 9.48], [-12.787, 5.232, 9.48], [-7.674, 6.242, 9.348], [-7.894, 3.439, 9.348], [-3.0, 1.645, 9.217], [-2.78, 4.448, 9.217], [-4.97, 1.8, 8.974], [-4.75, 4.602, 8.974], [-6.936, 1.954, 8.698], [-6.716, 4.756, 8.698], [-1.615, 5.766, 8.533], [-1.835, 2.964, 8.533], [-14.471, 6.774, 8.41], [-14.691, 3.971, 8.41], [-16.448, 6.929, 8.209], [-16.667, 4.126, 8.209], [-0.876, 1.478, 7.899], [-0.656, 4.281, 7.899], [-13.736, 2.486, 7.626], [-13.516, 5.288, 7.626], [-8.399, 6.299, 7.599], [-8.619, 3.496, 7.599], [-10.42, 6.457, 7.448], [-10.639, 3.654, 7.448], [-12.31, 6.604, 7.067], [-12.529, 3.801, 7.067], [-7.585, 2.005, 6.96], [-7.365, 4.808, 6.96], [-2.328, 5.822, 6.787], [-2.547, 3.019, 6.787], [-4.332, 5.98, 6.63], [-4.552, 3.178, 6.63], [-6.264, 6.132, 6.308], [-6.484, 3.329, 6.308], [-1.513, 1.528, 6.148], [-1.293, 4.331, 6.148], [-14.582, 2.552, 6.06], [-14.363, 5.354, 6.06], [-16.44, 2.698, 5.924], [-16.221, 5.501, 5.924], [-0.187, 5.654, 5.5], [-0.406, 2.851, 5.5], [-10.915, 7.864, 14.681], [-14.275, 10.966, 15.261], [-15.709, 8.268, 15.106], [-17.798, 11.263, 15.47], [-20.82, 8.693, 16.012], [-21.628, 11.59, 15.908], [-24.304, 9.155, 16.164], [-9.631, 10.532, 16.046], [-9.31, 7.053, 18.874], [-11.383, 10.126, 19.036], [-13.624, 7.644, 18.417], [-15.595, 10.791, 18.853], [-17.991, 8.322, 18.646], [-19.933, 11.44, 19.02], [-22.456, 8.986, 19.178], [-24.546, 12.155, 18.694], [-11.421, 7.234, 21.796], [-13.422, 10.388, 21.796], [-15.862, 7.935, 21.796], [-17.863, 11.088, 21.796], [-20.304, 8.636, 21.796], [-22.304, 11.789, 21.796], [-24.745, 9.336, 21.796], [-8.981, 9.687, 21.796], [-9.201, 6.884, 24.772], [-11.202, 10.037, 24.772], [-13.642, 7.585, 24.772], [-15.643, 10.738, 24.772], [-18.083, 8.285, 24.772], [-20.084, 11.438, 24.772], [-22.524, 8.986, 24.772], [-24.525, 12.139, 24.772]]}, "structure_relaxed_by_DFT": {"cell_angstrom": [[0.439, 5.606, 0.0], [-17.765, 2.803, 0.0], [0.0, 0.0, 30.272]], "elements": ["Co", "Co", "O", "O", "Pt", "Pt", "O", "O", "Co", "Co", "O", "O", "Pt", "Pt", "O", "O", "Co", "Co", "O", "O", "Pt", "Pt", "O", "O", "Co", "Co", "O", "O", "Pt", "Pt", "O", "O", "Co", "Co", "O", "O", "Pt", "Pt", "O", "O", "Co", "Co", "O", "O", "Pt", "Pt", "O", "O", "Co", "Co", "O", "O", "Pt", "Pt", "O", "O", "Co", "Co", "O", "O", "Pt", "Pt", "O", "O", "Co", "Co", "O", "O", "Pt", "Pt", "O", "O", "Co", "Co", "O", "O", "Pt", "Pt", "O", "O", "Co", "Co", "O", "O", "Pt", "Pt", "O", "O", "Na", "Na", "Na", "Na", "Na", "Na", "Na", "Na", "Na", "Na", "Na", "Na", "Na", "Na", "Na", "Na", "Na", "Na", "Na", "Na", "Na", "Na", "Na", "Na", "Na", "Na", "Na", "Na", "Na", "Na", "Na", "Na"], "positions_angstrom": [[-7.985, 6.242, 14.318], [-8.049, 3.426, 14.402], [-3.541, 1.707, 14.148], [-3.328, 4.528, 14.15], [-5.527, 1.843, 13.731], [-5.328, 4.687, 13.76], [-7.504, 1.974, 13.483], [-7.291, 4.789, 13.492], [-2.208, 5.836, 13.365], [-2.461, 3.038, 13.39], [-15.059, 6.81, 13.358], [-15.28, 4.023, 13.354], [-17.055, 6.97, 12.962], [-17.273, 4.193, 12.962], [-1.492, 1.554, 12.69], [-1.274, 4.342, 12.69], [-14.417, 2.539, 12.582], [-14.165, 5.338, 12.56], [-9.061, 6.337, 12.547], [-9.291, 3.546, 12.549], [-11.027, 6.497, 12.162], [-11.256, 3.685, 12.14], [-13.005, 6.663, 11.886], [-13.232, 3.847, 11.88], [-8.343, 2.062, 11.813], [-8.122, 4.856, 11.808], [-2.985, 5.884, 11.62], [-3.206, 3.083, 11.617], [-4.95, 6.031, 11.349], [-5.173, 3.234, 11.354], [-6.94, 6.181, 11.107], [-7.163, 3.377, 11.109], [-2.25, 1.597, 10.959], [-2.03, 4.397, 10.958], [-15.13, 2.594, 10.812], [-14.911, 5.399, 10.813], [-17.09, 2.752, 10.562], [-16.868, 5.555, 10.557], [-0.861, 5.715, 10.286], [-1.081, 2.912, 10.284], [-13.73, 6.717, 10.137], [-13.953, 3.912, 10.136], [-9.067, 2.121, 10.042], [-8.847, 4.923, 10.041], [-11.038, 2.275, 9.75], [-10.818, 5.078, 9.75], [-13.007, 2.43, 9.48], [-12.787, 5.232, 9.48], [-7.674, 6.242, 9.348], [-7.894, 3.439, 9.348], [-3.0, 1.645, 9.217], [-2.78, 4.448, 9.217], [-4.97, 1.8, 8.974], [-4.75, 4.602, 8.974], [-6.936, 1.954, 8.698], [-6.716, 4.756, 8.698], [-1.615, 5.766, 8.533], [-1.835, 2.964, 8.533], [-14.471, 6.774, 8.41], [-14.691, 3.971, 8.41], [-16.448, 6.929, 8.209], [-16.667, 4.126, 8.209], [-0.876, 1.478, 7.899], [-0.656, 4.281, 7.899], [-13.736, 2.486, 7.626], [-13.516, 5.288, 7.626], [-8.399, 6.299, 7.599], [-8.619, 3.496, 7.599], [-10.42, 6.457, 7.448], [-10.639, 3.654, 7.448], [-12.31, 6.604, 7.067], [-12.529, 3.801, 7.067], [-7.585, 2.005, 6.96], [-7.365, 4.808, 6.96], [-2.328, 5.822, 6.787], [-2.547, 3.019, 6.787], [-4.332, 5.98, 6.63], [-4.552, 3.178, 6.63], [-6.264, 6.132, 6.308], [-6.484, 3.329, 6.308], [-1.513, 1.528, 6.148], [-1.293, 4.331, 6.148], [-14.582, 2.552, 6.06], [-14.363, 5.354, 6.06], [-16.44, 2.698, 5.924], [-16.221, 5.501, 5.924], [-0.187, 5.654, 5.5], [-0.406, 2.851, 5.5], [-11.79, 7.875, 14.616], [-14.215, 10.964, 15.212], [-15.7, 8.274, 15.104], [-17.684, 11.248, 15.461], [-20.597, 8.712, 15.962], [-21.476, 11.651, 15.86], [-23.903, 9.696, 16.282], [-10.005, 10.498, 14.549], [-9.37, 7.407, 16.861], [-11.175, 10.44, 18.218], [-13.505, 7.875, 18.143], [-15.417, 10.918, 18.532], [-17.777, 8.368, 18.273], [-19.699, 11.404, 18.675], [-22.241, 8.817, 18.906], [-25.038, 12.735, 17.214], [-11.166, 7.375, 21.319], [-13.166, 10.528, 21.319], [-15.607, 8.076, 21.319], [-17.608, 11.229, 21.319], [-20.048, 8.777, 21.319], [-22.049, 11.93, 21.319], [-24.489, 9.478, 21.319], [-8.725, 9.828, 21.319], [-8.945, 7.025, 24.296], [-10.946, 10.178, 24.296], [-13.386, 7.726, 24.296], [-15.387, 10.879, 24.296], [-17.827, 8.426, 24.296], [-19.828, 11.58, 24.296], [-22.269, 9.127, 24.296], [-24.27, 12.28, 24.296]]}, "work_of_adhesion_is_capped": "The calculated work to part is larger than the metal's own work of cohesion, so the work of adhesion is the latter. The work to part is the interface's, and a margin of under about 0.1 J/m² doesn't settle which would break first.", "notes_on_the_results": {"known_limit": "There is no Hubbard U, and no spin unless the metal is a magnet, so the oxide's metal ions at the cut face may be poorly described. ", "warnings": ["The first layer's atoms have moved sideways against one another by 0.7 Å in rms, so that layer has turned or rearranged under the rest of the film, and the results are for that structure. In PET-MAD this placing takes 1.31 J/m² to part, against a median of 1.30 for all 16.", "The ceramic's top, from which the height is taken, is at its highest Co, and 0.32 Å above the bare face's. Of the atoms in its outer 1 Å, 2 of 4 Co have risen by 0.24 to 0.32 Å and 3 of 6 O have risen by 0.12 to 0.14 Å. The rest have kept their heights within 0.1 Å.", "By PET-MAD's energies of known phases, these two would react, by 0.49 eV an atom. This is their contact before any new phase has grown."]}, "run_times": ["search of a film's placings with PET-MAD (120 atoms): 99 s on 16 vCPUs (AMD EPYC).", "r²SCAN+rVV10 relaxation of a slab, 6 runs (32 to 120 atoms): 41 to 4,964 s each on 16 vCPUs (AMD EPYC, Intel Xeon)."]}